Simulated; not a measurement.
{"formula": "Ti4Mn3Rh", "space_group": "Pmmm", "property": "relaxed structure and formation energy", "method": {"name": "r²SCAN", "program": "dft", "known_error": "On magnetic metals in our tests, it missed measured formation enthalpies by 0.08 eV per atom and volumes by 2% on average. Its competing phases and elements may have used one too. Put on one zero, their energies agreed within 0.13 meV per atom in nine of ten, but about one magnetic run in fifty ended in another state."}, "notes": ["A learned potential took the relaxation's first steps, and DFT finished it. No distortion of lower symmetry was looked for, except any that an order of spins or orbitals brings, so the crystal may be unstable against one.", "The hull is built from a list of measured and predicted phases of these elements, in the same method. Most of those were relaxed by a learned potential and then loosely by DFT, which in a few left the potential's cell as it was.", "In our tests the cohesive energies of 22 transition metals missed by 0.4 eV per atom on average, and a compound carries its elements' errors in proportion.", "The states at the Fermi level are averaged over about 0.1 eV.", "A label such as Ti1 counts that element's sites, in the structure's order.", "The formation energy is relative to ω-Ti (lower in r²SCAN than its usual form), antiferromagnetic δ-Mn (lower in r²SCAN than its usual form) and fcc Rh.", "r²SCAN can give a metal moments that are too large, or that the real one lacks, and can choose the wrong order."], "caution": "Some of these results are doubtful; see the notes after them.", "structure": {"cell": {"a": 3.014, "b": 4.302, "c": 8.456}, "sites": [["Ti", "1a", 0, 0, 0], ["Ti", "1c", 0, 0, 0.5], ["Ti", "2r", 0, 0.5, 0.2405], ["Mn", "1f", 0.5, 0.5, 0], ["Mn", "2s", 0.5, 0, 0.2487], ["Rh", "1h", 0.5, 0.5, 0.5]], "relaxed_in": "r²SCAN", "before_relaxation": {"source": "a calculated one from the Alexandria database", "space_group": "Pmmm", "cell": {"a": 3.006, "b": 4.308, "c": 8.429}, "sites": [["Ti", "1a", 0, 0, 0], ["Ti", "1c", 0, 0, 0.5], ["Ti", "2r", 0, 0.5, 0.2382], ["Mn", "1f", 0.5, 0.5, 0], ["Mn", "2s", 0.5, 0, 0.2491], ["Rh", "1h", 0.5, 0.5, 0.5]]}}, "values": {"formation_energy_eV_per_atom": -0.337, "energy_above_hull_meV_per_atom": 17, "cohesive_energy_eV_per_atom": 4.57, "band_gap_eV": 0.0, "states_at_fermi_level_per_eV_per_atom": 0.59, "unenhanced_sommerfeld_coefficient_mJ_per_K2_per_mol_of_atoms": 1.4, "density_g_per_cm3": 6.95, "volume_Å3_per_atom": 13.7, "magnetic_order": "ferrimagnetic", "kind_of_order_is_decided_in_this_method": true, "net_moment_μB_per_formula_unit": 1.5, "dimensions_of_bonding": 3, "is_polar": false, "nearest_neighbours_Å": {"Ti–Mn": 2.53, "Ti–Rh": 2.63}, "neighbours": {"Ti1": "8 Mn (4 at 2.59 and 4 at 2.63 Å) and 6 Ti (4 at 2.96 and 2 at 3.01 Å)", "Ti2": "4 Mn at 2.61 Å, 4 Rh at 2.63 Å and 6 Ti (2 at 3.01 and 4 at 3.07 Å)", "Ti3": "6 Mn (2 at 2.53 and 4 at 2.63 Å), 2 Rh at 2.66 Å and 6 Ti (2 at 2.96, 2 at 3.01 and 2 at 3.07 Å)", "Mn1": "8 Ti (4 at 2.53 and 4 at 2.63 Å) and 6 Mn at 3.01 Å", "Mn2": "8 Ti (2 at 2.59, 2 at 2.61 and 4 at 2.63 Å), 4 Mn at 3.01 Å and 2 Rh at 3.02 Å", "Rh": "8 Ti (4 at 2.63 and 4 at 2.66 Å), 2 Rh at 3.01 Å and 4 Mn at 3.02 Å"}, "lowest_mixture_of_other_formulas": [{"formula": "TiMn", "space_group": "Pm-3m", "share_of_atoms": 0.5, "formation_energy_eV_per_atom": -0.124, "structure_is_by_analogy": true}, {"formula": "Ti2MnRh", "space_group": "P4/mmm", "share_of_atoms": 0.5, "formation_energy_eV_per_atom": -0.583, "structure_is_from": "OQMD"}], "energy_above_that_mixture_meV_per_atom": 17}, "notes_on_the_results": {"notes": ["Another structure of this formula, one built by analogy with a form of Ti₄Mn₃Fe, in space group P4/mmm, lies 17 meV per atom below the crystal. That structure has a formation energy of −0.353 eV per atom and 13.8 Å³ per atom, and is listed with 8 atoms in its primitive cell. On its own mesh of k-points, that structure's gap is zero in r²SCAN.", "The relaxed crystal is itself among the listed phases, one from Alexandria."]}, "run_times": {"relaxation_and_ground_state": ["The learned potential PET-OMat, first guess at the structure, which DFT may not use (8 atoms): 7 s on 4 vCPUs (Intel Xeon).", "r²SCAN single point, 15 runs (8 atoms, spin-polarised): from 15 s (80 k-points) to 3.3 min (420 k-points, light settings) on 4 vCPUs, summing to 24 min.", "r²SCAN single point, 29 runs (spin-polarised, light settings): from 12 s (16 atoms, 220 k-points) to 2.2 min (8 atoms, 420 k-points) on 16 vCPUs, summing to 28 min.", "r²SCAN single point, 3 runs (spin-polarised, light settings): from 28 s (8 atoms, 378 k-points) to 66 s (16 atoms, 240 k-points) on one H100 GPU, summing to 2.3 min.", "r²SCAN relaxation, 2 runs (8 atoms, spin-polarised): 23 s (324 k-points, 6 steps) and 53 s (288 k-points, 14 steps) on 4 vCPUs (AMD EPYC 9R45).", "r²SCAN relaxation, 3 runs (spin-polarised): from 31 s (8 atoms, 768 k-points, 7 steps) to 55 s (8 atoms, 800 k-points, 5 steps) on 16 vCPUs, summing to 2.1 min.", "r²SCAN single point, 11 runs: from 7 s (8 atoms, 420 k-points, light settings) to 81 s (16 atoms, 384 k-points, spin-polarised) on 4 vCPUs, summing to 5.4 min.", "r²SCAN single point, 3 runs (spin-polarised): from 12 s (8 atoms, 800 k-points) to 29 s (16 atoms, 200 k-points, light settings) on 16 vCPUs (AMD EPYC), summing to 65 s.", "r²SCAN relaxation (16 atoms, 162 k-points, spin-polarised, 7 steps): 61 s on 16 vCPUs (AMD EPYC).", "r²SCAN single point with band energies (8 atoms, 768 k-points, bands at 342 k-points, spin-polarised): 23 s on 16 vCPUs (Intel Xeon).", "Together these used 11 vCPU-hours and 2.3 min of an H100."]}}